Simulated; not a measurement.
{"formula": "Bi25GaO39", "space_group": "P1", "property": "point defect", "of": {"defect": "Mg on Ga's site"}, "method": {"name": "r²SCAN supercell at one k-point, searched from several starting structures in PBEsol, relaxed in VASP, given its energies by single points in our DFT code, corrected for its size, and set against HSE06's band edges", "program": "VASP 6.6.1 for the supercells' structures, with our DFT code for their energies, our DFT code for the band edges and the permittivity, and pydefect 0.10.1 for the correction", "known_error": "Twenty-four acceptors' levels were 0.26 eV from measured ones on average, and mostly too deep; formation energies were 0.5 eV off for Schottky and Frenkel pairs, nearly all in halides, and a like calculation of neutral oxygen vacancies was 0.8 eV off. All those tests but the oxygen vacancies' had VASP's energies for the supercells, and not our DFT code's. The cells weren't relaxed again in our DFT code, which would usually change the energies only slightly."}, "notes": ["Charges from +3 to −1 were calculated, in a supercell of 130 atoms whose images lie 10.2 Å apart. There, at one mean-value k-point, away from Γ, VASP relaxed 16 defect structures with PBEsol, and then, with r²SCAN, the best at each charge that the defect held. A relaxation stops, often at its first step in the second functional, once it is predicted to gain under 4 meV more in the first or 8 meV in the second, and that gain is counted. One that runs out of steps may have up to 50 meV left. The size correction (after Kumagai and Oba) uses a static permittivity of 38 to 48 by axis.", "But for a few atoms, the crystal's cell is nearly 2 copies of a smaller one. The smaller cell's bands and phonon branches are folded into this one's zone, so a gap may be direct, or a state or mode lie at Γ, only by that folding.", "Only the nearest neighbours are listed, so longer bonds may be left out. In such a compound of Bi, HSE06's gap may be too wide as well as too narrow, and the levels' depths err with it. The edges' error also passes into the formation energies of charged states, and of those with a shallow or localised carrier.", "The remaining notes are on the crystal's structure and ground state.", "With spin–orbit coupling a gap in r²SCAN is usually too narrow, so it needn't be nearer the real one than the gap without."], "caution": "The crystal's structure or ground state is in some doubt; see the notes after the results.", "structure": {"cell": {"a": 8.879, "b": 8.917, "c": 14.404, "alpha": 90.49, "beta": 90.35, "gamma": 109.78}, "sites": [["Bi", "1a", 0, 0, 0], ["Bi", "1a", -0.0093, 0.3274, 0.5182], ["Bi", "1a", 0.0312, 0.6745, 0.6737], ["Bi", "1a", 0.094, 0.6238, 0.9245], ["Bi", "1a", 0.1637, 0.8296, 0.1884], ["Bi", "1a", 0.2048, 0.1954, 0.3286], ["Bi", "1a", 0.2458, 0.0747, 0.5759], ["Bi", "1a", 0.2575, 0.734, 0.435], ["Bi", "1a", 0.2844, 0.4213, 0.7579], ["Bi", "1a", 0.3459, 0.0473, 0.8391], ["Bi", "1a", 0.3502, 0.3806, 0.0089], ["Bi", "1a", 0.4443, 0.594, 0.237], ["Bi", "1a", 0.4908, 0.8289, 0.6709], ["Bi", "1a", 0.4948, 0.4823, 0.5016], ["Bi", "1a", 0.5032, 0.8379, 0.0175], ["Bi", "1a", 0.5411, 0.1866, 0.167], ["Bi", "1a", 0.593, 0.1214, 0.4161], ["Bi", "1a", 0.6543, 0.3284, 0.6891], ["Bi", "1a", 0.7102, 0.6765, 0.8521], ["Bi", "1a", 0.7547, 0.257, 0.9379], ["Bi", "1a", 0.7982, 0.9295, 0.247], ["Bi", "1a", 0.8206, 0.867, 0.5095], ["Bi", "1a", 0.8438, 0.5477, 0.3373], ["Bi", "1a", 0.9154, 0.0828, 0.7451], ["Bi", "1a", 0.9961, 0.3606, 0.1574], ["Ga", "1a", 0.7668, 0.6047, 0.0902], ["O", "1a", 0.0086, 0.1058, 0.2107], ["O", "1a", 0.0166, 0.6088, 0.4567], ["O", "1a", 0.09, 0.3192, 0.0326], ["O", "1a", 0.1558, 1.0021, 0.7067], ["O", "1a", 0.1846, 0.6669, 0.7815], ["O", "1a", 0.1971, 0.1494, 0.9042], ["O", "1a", 0.211, 0.6635, 0.2725], ["O", "1a", 0.2583, 0.7239, 0.5929], ["O", "1a", 0.2652, 0.8326, 0.9738], ["O", "1a", 0.274, 0.3154, 0.5927], ["O", "1a", 0.2945, 0.357, 0.2209], ["O", "1a", 0.3094, 0.035, 0.2794], ["O", "1a", 0.3195, 0.5284, 0.4202], ["O", "1a", 0.3334, 0.5278, 0.9015], ["O", "1a", 0.3853, 0.6059, 0.0924], ["O", "1a", 0.4484, 0.2858, 0.4044], ["O", "1a", 0.4572, 0.2952, 0.7886], ["O", "1a", 0.4773, 0.9274, 0.148], ["O", "1a", 0.4813, 0.0995, 0.604], ["O", "1a", 0.4893, 0.5909, 0.7082], ["O", "1a", 0.52, 0.1123, 0.9623], ["O", "1a", 0.5749, 0.8025, 0.537], ["O", "1a", 0.652, 0.5077, 0.1947], ["O", "1a", 0.6656, 0.5053, 0.9823], ["O", "1a", 0.6897, 0.6434, 0.404], ["O", "1a", 0.688, 0.1842, 0.2799], ["O", "1a", 0.7022, 0.1613, 0.7723], ["O", "1a", 0.7578, 0.3299, 0.4711], ["O", "1a", 0.7689, 0.2241, 0.0926], ["O", "1a", 0.7829, 0.819, 0.0941], ["O", "1a", 0.7695, 0.8501, 0.7222], ["O", "1a", 0.8127, 0.5292, 0.7844], ["O", "1a", 0.8247, 0.0418, 0.919], ["O", "1a", 0.8202, 0.0214, 0.4028], ["O", "1a", 0.8837, 0.0989, 0.5922], ["O", "1a", 0.9582, 0.7959, 0.2854], ["O", "1a", 0.9575, 0.7942, 0.9038], ["O", "1a", 0.9662, 0.4203, 0.6475], ["O", "1a", 0.972, 0.5912, 0.0987]], "relaxed_in": "r²SCAN", "starting_structure": "a calculated one from the Materials Project"}, "values": {"host_band_gap_eV": 3.42, "stable_charges": [2, -1], "further_charges_may_be_stable": true, "transition_levels": [{"charges": "+2/-1", "above_valence_band_eV": 0.67, "below_conduction_band_eV": 2.76}], "formation_energy_with_fermi_level_at_valence_band_top_eV": {"+2": null, "+1": null, "-1": 2.62}, "formation_energy_with_fermi_level_in_mid_gap_eV": 0.91, "growth_for_these_energies": {"favours_the_defect": "most", "chemical_potentials_from_elements_at_0_K_eV": {"Mg": -5.05, "Ga": -3.65}, "in_equilibrium_with": ["O₂ gas at 1000 K and 1 bar", "solid Bi₂O₃ from the Materials Project", "solid Bi₂Ga₄O₉ from the Materials Project", "solid MgGa₂O₄ from OQMD"]}, "unpaired_electrons": {"+2": null, "-1": 0}}, "ground_state": {"method": "r²SCAN", "program": "our DFT code", "energy_above_hull_meV_per_atom": 3, "magnetic_order": "none"}, "notes_on_the_results": {"notes": ["Aligned by the mean electrostatic potential, HSE06's valence-band top lies 0.49 eV below r²SCAN's, and its conduction-band bottom 0.19 eV above r²SCAN's, whose gap is 2.74 eV with the supercell's settings. These values leave out spin–orbit coupling, which narrows the ground state's gap by 0.26 eV. Unless it is said below, a deep level stays put while those edges move, so its depth changes by that edge's shift.", "The formation energies and levels are from single points in our DFT code with r²SCAN, at the same k-point, on the structures that VASP relaxed: the perfect cell's and the defect's at charges of +3, +2, +1, 0 and −1, and also as the trapped hole distorts it. The elements' energies are our DFT code's too, as the chemical potentials are. The structures, the spins, the orbitals that decide which states count and the relaxation that follows a capture are VASP's. So are r²SCAN's own gap and band edges above.", "The level (+2/−1) takes more than one electron at once, but a charge between may be stable, so a negative U isn't shown.", "At a charge of −1, it has 4 O at 1.98 Å, where Ga had 4 O at 1.86 Å. At a charge of +2, with one unpaired electron and 71% of the atoms' spin on two O, it has 5 O at 1.93 to 2.11 Å, where Ga had 4 O at 1.86 Å, and lies 0.7 Å off the site, and one O atom has moved 1.3 Å off its site, and two O have formed a bond of 1.41 Å.", "These energies put the crystal 3 meV per atom above its competing phases of other formulas, which is within the functional's error, so it is taken as level with them, which narrows the chemical potentials' range or fixes them.", "The following capture's numbers are only for information, and aren't settled, since one of its two states is never stable. At a charge of 0 the defect can capture an electron from the conduction-band bottom, which frees 2.96 eV. The atoms then move, by 4.9 amu^½ Å in mass-weighted distance, and give 0.76 eV to phonons, so the emission peaks at 2.20 eV. Of that relaxation, 0.20 eV is the correction for the cell's size, mostly for the ions' polarisation beyond it. The motion and its forces are only those within the cell. By the forces that set off that motion, the phonons' mean energy is 51 meV, and so the Huang–Rhys factor is 15. That makes the band 0.46 eV wide at half its height in the cold, and 0.53 eV at 300 K. The two states' parabolas cross 1.6 eV up, which is the classical barrier to capture without light. Any error in HSE06's gap passes into these energies. This capture is at the level (0/−1), 0.46 eV above the valence-band top and 2.96 eV below the conduction-band bottom. That isn't among the levels above, since the state at a charge of 0 misses being stable by 0.20 eV where it comes nearest. In that state the hole traps itself. 32% of its orbital is on one O, with 22% on one Bi and 18% on another O, up to 4.4 Å away. The first O's bond to Mg, of 1.99 Å, lengthens by 0.03 Å, and its 3 bonds to Bi, of 2.24 to 2.64 Å, change by between −0.05 and +0.32 Å. The O moves 0.21 Å relative to those neighbours.", "With the Fermi level at the valence-band top, the formation energy is 2.16 eV at a charge of 0. By these runs that charge is never stable.", "O₂ is taken as no richer than at 1000 K and 1 bar, and all else is at 0 K. With the Fermi level less than 0.81 eV below the conduction-band bottom its energy is below zero, so it would form until it had pushed the Fermi level back.", "With two or more holes, this defect may have a lower structure than the search found, since two O atoms can then bond, and not every pair was tried. So the values that this is likeliest to change aren't given, and the others are for the structures that were found.", "The remaining notes are on the crystal's structure and ground state.", "The ground state's band edges weren't searched for again with spin–orbit coupling, so its gap with that may be too wide.", "Without spin–orbit coupling, a wide gap in r²SCAN of an oxide of Bi is typically within about 10% of the measured edge of absorption."]}, "run_times": {"this_property": ["Our DFT code, r²SCAN single point (65 atoms, 12 k-points): 31 s on 16 vCPUs (AMD EPYC).", "Our DFT code, HSE06 single point with band energies (65 atoms, 6 k-points, bands at 1 k-point): 9.2 min on 32 vCPUs (AMD EPYC).", "Our DFT code, r²SCAN single point with band energies (65 atoms, 18 k-points, bands at 4 k-points): 32 s on 16 vCPUs (AMD EPYC).", "Our DFT code, r²SCAN DFPT Γ-point phonons, permittivity and Born charges with their ground state (65 atoms, 18 k-points, further k-points of its own for the field's response): 2.3 h on 16 vCPUs (AMD EPYC).", "pydefect, finite-size charge corrections, 21 runs: 2 to 10 s each on 4 vCPUs (AMD EPYC), summing to 73 s.", "Our DFT code, r²SCAN single point, 7 runs (130 atoms, 1 k-point): from 61 s to 4.1 min (spin-polarised) on 4 vCPUs (Intel Xeon), summing to 18 min.", "Our DFT code, r²SCAN single point with band energies (65 atoms, 18 k-points, bands at 12 k-points): 7.5 min on 4 vCPUs (Intel Xeon).", "Its runs, timed or not, include those on the perfect crystal, and any on an element, but not those behind its hull of competing phases."]}}